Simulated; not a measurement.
{"formula": "Sr2Ir2Si2B", "space_group": "C2/m", "property": "relaxed structure and formation energy", "method": {"name": "r²SCAN", "program": "dft", "known_error": "On alloys and other crystals with few anions or none in our tests, it missed measured formation enthalpies by 0.05 eV per atom and volumes by 1.5% on average. Its competing phases and elements may have used any of our builds. Put on one zero, their energies agreed within 0.13 meV per atom in nine of ten, but about one magnetic run in fifty ended in another state."}, "notes": ["A learned potential took the relaxation's first steps, and DFT finished it. No distortion of lower symmetry was looked for, except any that an order of spins or orbitals brings, so the crystal may be unstable against one.", "The values with spin–orbit coupling rest on a further run, with no atom moved. All the others leave it out.", "The hull is built from a list of measured and predicted phases of these elements, in the same method. Most of those were relaxed by a learned potential and then loosely by DFT, which in a few left the potential's cell as it was.", "In our tests the cohesive energies of 22 transition metals missed by 0.4 eV per atom on average, and a compound carries its elements' errors in proportion.", "The states at the Fermi level are averaged over about 0.1 eV.", "Our list of phases has no other structure of this formula, so none was compared."], "structure": {"cell": {"a": 11.517, "b": 4.211, "c": 7.414, "beta": 127.37}, "sites": [["Sr", "4i", 0.4374, 0, 0.6846], ["Ir", "4i", 0.1958, 0, 0.0825], ["Si", "4i", 0.1896, 0, 0.7552], ["B", "2a", 0, 0, 0]], "relaxed_in": "r²SCAN", "before_relaxation": {"source": "a calculated one from the Alexandria database", "space_group": "C2/m", "cell": {"a": 11.577, "b": 4.239, "c": 7.432, "beta": 127.66}, "sites": [["Sr", "4i", 0.437, 0, 0.6855], ["Ir", "4i", 0.1971, 0, 0.0848], ["Si", "4i", 0.1862, 0, 0.7508], ["B", "2a", 0, 0, 0]]}}, "values": {"formation_energy_eV_per_atom": -0.798, "energy_above_hull_meV_per_atom": 0, "cohesive_energy_eV_per_atom": 5.56, "band_gap_eV": 0.0, "states_at_fermi_level_per_eV_per_atom": 0.31, "unenhanced_sommerfeld_coefficient_mJ_per_K2_per_mol_of_atoms": 0.72, "density_g_per_cm3": 7.28, "volume_Å3_per_atom": 20.41, "magnetic_order": "none", "formation_energy_with_spin_orbit_eV_per_atom": -0.789, "band_gap_with_spin_orbit_eV": 0.0, "states_at_fermi_level_with_spin_orbit_per_eV_per_atom": 0.3, "dimensions_of_bonding": 3, "is_polar": false, "nearest_neighbours_Å": {"Ir–B": 1.95, "Ir–Si": 2.38, "Sr–B": 2.89}, "neighbours": {"Sr": "2 B at 2.89 Å (93° apart), 5 Si (1 at 3.20, 2 at 3.36 and 2 at 3.38 Å) and 6 Ir at 3.37 to 3.60 Å [1 more Si at 3.75 Å]", "Ir": "1 B at 1.95 Å, 3 Si (1 at 2.38 and 2 at 2.39 Å), 2 Ir at 3.06 Å and 6 Sr at 3.37 to 3.60 Å", "Si": "3 Ir (1 at 2.38 and 2 at 2.39 Å) and 5 Sr (1 at 3.20, 2 at 3.36 and 2 at 3.38 Å) [1 more Sr at 3.75 Å]", "B": "2 Ir at 1.95 Å (180° apart) and 4 Sr at 2.89 Å [BIr₂Sr₄ octahedron, uneven bonds, angles 86 to 94°]"}, "shortest_distances_of_other_pairs_Å": {"Si–Si": 3.65, "Sr–Sr": 3.79}, "lowest_mixture_of_other_formulas": [{"formula": "SrIrSi", "space_group": "P4/nmm", "share_of_atoms": 0.714, "formation_energy_eV_per_atom": -0.824, "structure_is_from": "OQMD"}, {"formula": "SrB6", "space_group": "Pm-3m", "share_of_atoms": 0.167, "formation_energy_eV_per_atom": -0.527, "structure_is_from": "the Materials Project"}, {"formula": "SrIr2Si2", "space_group": "I4/mmm", "share_of_atoms": 0.119, "formation_energy_eV_per_atom": -0.959, "structure_is_by_analogy": true}], "energy_above_that_mixture_meV_per_atom": -8}, "notes_on_the_results": {"notes": ["The formation energy is relative to fcc Sr (ferromagnetic in r²SCAN, unlike the real metal; the moments lower that metal by about 8 meV per Sr atom), fcc Ir, diamond Si and α-rhombohedral B.", "The relaxed crystal is itself among the listed phases, one built by analogy with a form of Sr₂Os₂Si₂B.", "No moments survive from a start with parallel spins."]}, "run_times": {"relaxation_and_ground_state": ["The learned potential PET-MAD, first guess at the structure, which DFT may not use (7 atoms): 16 s on 4 vCPUs (AMD EPYC).", "r²SCAN single point, 3 runs (7 atoms): from 10 s (240 k-points, light settings) to 17 s (240 k-points, spin-polarised, light settings) on 4 vCPUs (AMD EPYC), summing to 38 s.", "r²SCAN single point (7 atoms, 672 k-points): 10 s on 16 vCPUs (AMD EPYC).", "r²SCAN relaxation (7 atoms, 288 k-points, 5 steps): 11 s on 16 vCPUs (AMD EPYC).", "r²SCAN single point with band energies (7 atoms, 360 k-points, bands at 418 k-points): 10 s on 16 vCPUs (AMD EPYC).", "r²SCAN single point with density of states (7 atoms, 144 k-points, 1,152-point k-mesh for the density of states): 9 s on 16 vCPUs (AMD EPYC).", "r²SCAN+SOC single point with density of states (7 atoms, 144 k-points, 1,152-point k-mesh for the density of states): 29 s on 16 vCPUs (AMD EPYC).", "Together these used 22 vCPU-minutes."]}}